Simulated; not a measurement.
{"material": "amorphous SiO₂/largely crystalline HfO₂ with an oxide layer of 50% Ba and 50% La, at 3.6×10¹⁴ cations/cm²", "family": "thinner and thicker dipole layers between amorphous silica and largely crystalline hafnia", "design": {"dopant": "La", "codopant": "Ba", "share": 50, "cations": 4}, "added_cations_1e14_per_cm2": {"Ba": 1.81, "La": 1.81}, "method": "Learned potentials made this structure. NEP89 quenched the two films, and PET-MAD relaxed them, and then, with every mass set to 25 u, melted the middle of the stack at 5000 K, held it at 3200 K for 4.5 ps, cooled it to 1400 K in 9 ps and then to 100 K, and relaxed it. r²SCAN at 500 eV (PAW, Γ point, dipole correction) then relaxed it for up to 12 steps, towards 0.12 eV/Å. Atoms tagged 0 stayed where the potentials put them, and those tagged 2 moved as one body. The undoped stacks' and crystalline oxides' values were calculated beforehand in the DFT code, with the same PAW files. A threshold shift is the vacuum step of a blank, which is the same stack with a layer of HfO₂, less this stack's. The blank's layer has as many cations as this one. What HSE06 adds to the blank is taken from a blank with eight. No cell was tested for whether bonds still join the silica to the hafnia.", "check_against_measurements": "At this dose the method failed its check. With La, Al and Y, mean shifts from the blank were 0.165 V off, where predicting no shift gives 0.166, though the three came out in the measured order. From the stack with no layer, which wasn't the check's zero, they were 0.05 V off. The measured values were interpolated or scaled from other doses, and the other elements and quantities are unchecked at this one. No measured shift was compared for Ba. Measured with La alone, in other stacks: −55 mV for each 10¹⁴/cm² (Suarez-Segovia et al., IEEE Electron Device Letters), and −0.35 V from a cap of unknown dose (Sato et al., VLSI Symposium 2008).", "limits": "There is no silicon channel, gate metal or fixed charge, and the layer was put at the interface by hand. The potentials have no explicit long-range electrostatics. PET-MAD's energies favour large dipoles more than r²SCAN's do, so it probably exaggerates differences between layers. The slab's free faces can set its gap. The melt's height is fixed by an assumed volume for each oxide, which the added thickness mostly repeats.", "note": "This is one small glass. Its step scatters from glass to glass by 0.6 to 1.2 V, depending on the layer, so only the mean of many is a prediction. A state's shares are as the DFT code divides it among the atoms, and another division would give other shares.", "zero_of_the_shifts": "The blank only adds HfO₂ to HfO₂, which should shift nothing, yet its vacuum step lies 0.21 ± 0.05 V from that of the stack with no layer, for an unknown cause. So the zero of these shifts is unsure by about that much, and those from the blank were mostly more negative than the measured ones.", "threshold_shift_of_all_cells_V": {"mean": -0.642, "standard_error": 0.069, "cells": 128, "mean_from_the_stack_with_no_layer": -0.429}, "r2SCAN": {"vacuum_step_hafnia_less_silica_eV": -1.133, "slab_gap_eV": 4.071, "highest_filled_state_shares": {"O": 0.95, "Si": 0.04, "Hf": 0.0, "Ba": 0.0, "La": 0.01}, "lowest_empty_state_shares": {"O": 0.42, "Si": 0.0, "Hf": 0.43, "Ba": 0.0, "La": 0.15}, "threshold_shift_V": 0.213, "largest_force_left_eV_per_angstrom": 0.176, "dopants": {"Ba": {"effective_coordination_number": 6.55, "oxygen_bond_angstrom": 2.799, "share_of_its_oxygens_on_Si": 0.57, "share_of_its_oxygens_on_Hf": 0.57}, "La": {"effective_coordination_number": 5.63, "oxygen_bond_angstrom": 2.418, "share_of_its_oxygens_on_Si": 0.46, "share_of_its_oxygens_on_Hf": 0.69}}, "Si_O_Si_bridges": 44, "oxygens_on_one_Si": 8, "O_O_bonds": 0}, "structure_from_the_learned_potentials": {"cell_angstrom": [10.5, 10.5, 28.0], "elements": "O Si O Si O O O O O O Si O Si O O O O Si O Si O O O Si O O Si O O O O Si Si Si O O Si O Si O O O O O O O Si Si Si O Si O Si Si O Si O O O O Si O Si Si O O O O O O Si O O Hf O O Hf Hf Hf Hf O Hf O O Hf O Hf Hf Hf Hf O Hf O O O Hf O O Hf Hf O O O O O O O O O O O Hf Hf O O O O O Hf O Hf Hf O Hf Hf O O O Hf O O O O O O O Hf O O O O O O O O O Ba O Ba La O La O", "tags": "011100111010010010100100011001100000111000110001110100000111101111111011211212222112122221111221122112222122121211212221211211122221121111121211111111111", "positions_angstrom": [[3.092, 1.121, 7.591], [0.48, 8.656, 11.642], [5.408, 5.89, 9.666], [5.864, 9.229, 10.799], [2.183, 6.984, 5.799], [3.866, 6.94, 7.84], [1.57, 2.222, 9.538], [10.354, 8.001, 10.271], [3.316, 0.752, 11.908], [9.058, 6.115, 8.509], [2.998, 10.1, 10.85], [5.565, 9.463, 7.432], [1.804, 0.98, 8.556], [0.327, 5.546, 10.343], [3.583, 2.873, 5.777], [0.832, 9.074, 6.438], [9.769, 3.08, 10.302], [8.568, 6.41, 6.998], [2.022, 10.25, 9.55], [7.041, 9.083, 7.994], [3.903, 4.361, 8.074], [0.249, 7.836, 13.036], [1.005, 6.893, 8.111], [4.42, 4.039, 6.559], [9.868, 6.897, 6.109], [4.394, 5.757, 13.096], [7.167, 1.298, 12.06], [9.535, 0.22, 5.43], [8.294, 2.97, 8.059], [0.55, 1.816, 12.18], [4.429, 9.647, 10.2], [8.001, 0.454, 5.963], [0.483, 0.132, 6.165], [3.167, 1.306, 5.985], [6.786, 10.088, 5.225], [8.024, 4.979, 6.376], [1.728, 5.354, 11.11], [5.458, 7.984, 11.736], [5.629, 6.772, 12.799], [7.524, 7.674, 7.24], [7.779, 2.079, 5.784], [0.487, 0.898, 7.611], [6.932, 8.942, 9.604], [6.723, 5.77, 12.082], [7.997, 10.326, 7.492], [5.934, 3.531, 6.766], [3.774, 6.914, 6.196], [8.262, 3.022, 9.705], [0.73, 2.665, 10.827], [2.108, 8.901, 11.605], [7.532, 3.424, 6.708], [5.054, 3.79, 11.163], [3.947, 5.738, 8.947], [5.308, 9.598, 5.835], [4.627, 8.132, 5.484], [0.841, 7.464, 6.587], [4.285, 0.281, 5.418], [7.536, 1.802, 10.535], [6.243, 2.161, 13.056], [10.112, 9.983, 11.904], [10.152, 0.708, 12.964], [4.343, 5.45, 5.732], [10.39, 6.683, 9.291], [6.115, 4.9, 10.768], [7.496, 4.361, 10.125], [1.796, 5.939, 12.586], [1.794, 3.77, 11.42], [2.862, 5.877, 10.118], [6.504, 10.314, 11.849], [1.712, 0.873, 5.353], [1.301, 6.856, 13.814], [8.598, 1.277, 12.95], [3.656, 3.109, 20.769], [6.282, 8.409, 17.588], [0.209, 3.171, 15.497], [8.856, 8.355, 22.723], [3.669, 6.609, 18.647], [10.153, 3.104, 22.351], [2.242, 8.357, 21.25], [4.905, 3.105, 22.353], [6.377, 10.105, 20.961], [6.291, 1.286, 17.646], [7.483, 6.594, 17.253], [8.905, 6.604, 20.765], [9.045, 10.136, 18.635], [8.856, 1.357, 22.723], [10.153, 6.604, 22.351], [10.154, 10.104, 22.352], [7.49, 1.354, 21.248], [1.31, 4.651, 16.311], [9.985, 8.33, 18.103], [3.624, 3.09, 18.657], [7.771, 3.055, 17.062], [8.905, 10.103, 20.766], [3.607, 8.357, 22.727], [6.398, 4.684, 17.342], [0.242, 0.466, 14.447], [3.607, 4.861, 22.727], [2.241, 4.858, 21.252], [4.236, 6.116, 15.13], [5.118, 10.147, 17.008], [0.797, 4.855, 22.773], [3.607, 1.358, 22.726], [8.857, 4.856, 22.724], [1.128, 6.606, 20.962], [4.965, 4.993, 18.651], [8.907, 3.105, 20.765], [6.05, 8.354, 22.771], [10.076, 1.302, 18.092], [6.378, 3.104, 20.962], [10.127, 4.904, 17.918], [4.904, 10.104, 22.352], [1.486, 1.528, 15.826], [2.289, 10.363, 16.866], [6.049, 1.354, 22.774], [2.424, 8.399, 18.963], [1.128, 3.105, 20.964], [1.128, 10.107, 20.963], [7.491, 4.854, 21.248], [7.738, 1.397, 19.137], [2.24, 1.356, 21.252], [8.932, 6.544, 18.618], [5.88, 4.904, 15.446], [7.49, 8.355, 21.248], [3.614, 10.18, 18.615], [4.959, 8.426, 19.008], [5.182, 2.922, 17.22], [3.656, 10.106, 20.768], [4.904, 6.604, 22.351], [6.377, 6.604, 20.961], [3.656, 6.608, 20.767], [2.383, 6.337, 17.069], [5.706, 7.507, 14.245], [0.799, 8.355, 22.775], [7.807, 4.775, 19.106], [2.516, 1.351, 19.183], [9.156, 3.079, 18.544], [7.698, 8.332, 19.158], [2.537, 4.831, 19.195], [0.799, 1.354, 22.775], [2.876, 4.646, 15.014], [6.049, 4.854, 22.773], [2.234, 3.009, 17.154], [4.835, 7.103, 16.87], [2.577, 7.63, 14.522], [4.985, 1.228, 19.066], [8.218, 3.682, 14.334], [7.632, 10.094, 17.233], [4.199, 9.902, 14.095], [3.89, 3.118, 12.963], [0.475, 6.178, 15.046], [1.304, 8.301, 16.671], [2.974, 1.64, 14.656]]}, "structure_after_r2SCAN": {"cell_angstrom": [10.5, 10.5, 28.0], "elements": "O Si O Si O O O O O O Si O Si O O O O Si O Si O O O Si O O Si O O O O Si Si Si O O Si O Si O O O O O O O Si Si Si O Si O Si Si O Si O O O O Si O Si Si O O O O O O Si O O Hf O O Hf Hf Hf Hf O Hf O O Hf O Hf Hf Hf Hf O Hf O O O Hf O O Hf Hf O O O O O O O O O O O Hf Hf O O O O O Hf O Hf Hf O Hf Hf O O O Hf O O O O O O O Hf O O O O O O O O O Ba O Ba La O La O", "tags": "011100111010010010100100011001100000111000110001110100000111101111111011211212222112122221111221122112222122121211212221211211122221121111121211111111111", "positions_angstrom": [[3.092, 1.121, 7.591], [0.319, 8.554, 11.611], [5.394, 5.895, 9.715], [5.835, 9.078, 10.8], [2.183, 6.984, 5.799], [3.866, 6.94, 7.84], [1.543, 2.192, 9.548], [10.334, 7.719, 10.32], [3.344, 0.648, 11.688], [9.058, 6.115, 8.509], [2.93, 9.93, 10.754], [5.565, 9.463, 7.432], [1.804, 0.98, 8.556], [0.375, 5.207, 10.027], [3.583, 2.873, 5.777], [0.832, 9.074, 6.438], [9.673, 2.924, 10.369], [8.568, 6.41, 6.998], [2.014, 10.158, 9.439], [7.041, 9.083, 7.994], [3.903, 4.361, 8.074], [-0.02, 7.823, 13.033], [1.005, 6.893, 8.111], [4.42, 4.039, 6.559], [9.868, 6.897, 6.109], [4.127, 5.949, 12.865], [7.035, 1.249, 11.894], [9.535, 0.22, 5.43], [8.294, 2.97, 8.059], [0.518, 1.555, 12.099], [4.31, 9.198, 10.265], [8.001, 0.454, 5.963], [0.483, 0.132, 6.165], [3.167, 1.306, 5.985], [6.786, 10.088, 5.225], [8.024, 4.979, 6.376], [1.679, 5.162, 10.962], [5.754, 7.932, 11.921], [5.573, 6.681, 12.911], [7.524, 7.674, 7.24], [7.779, 2.079, 5.784], [0.487, 0.898, 7.611], [6.9, 8.881, 9.589], [6.58, 5.553, 12.232], [7.997, 10.326, 7.492], [5.934, 3.531, 6.766], [3.774, 6.914, 6.196], [8.195, 2.982, 9.695], [0.662, 2.535, 10.841], [1.931, 8.895, 11.619], [7.532, 3.424, 6.708], [4.902, 3.729, 11.074], [3.947, 5.738, 8.947], [5.308, 9.598, 5.835], [4.627, 8.132, 5.484], [0.841, 7.464, 6.587], [4.285, 0.281, 5.418], [7.377, 1.74, 10.367], [6.172, 2.134, 12.906], [9.868, 9.845, 11.631], [9.94, 0.52, 12.744], [4.343, 5.45, 5.732], [10.418, 6.525, 9.244], [6.011, 4.818, 10.803], [7.445, 4.311, 10.205], [1.439, 5.968, 12.289], [1.702, 3.636, 11.491], [2.846, 5.792, 10.097], [6.332, 10.312, 11.722], [1.712, 0.873, 5.353], [0.944, 6.657, 13.622], [8.469, 1.215, 12.734], [3.206, 2.576, 20.221], [5.969, 7.837, 16.828], [-0.118, 2.78, 15.1], [8.406, 7.822, 22.176], [3.354, 6.022, 18.188], [9.703, 2.571, 21.804], [1.792, 7.823, 20.703], [4.455, 2.571, 21.805], [5.926, 9.571, 20.413], [5.931, 0.793, 17.022], [7.282, 6.018, 16.544], [8.455, 6.07, 20.218], [8.608, 9.656, 18.094], [8.406, 0.824, 22.175], [9.703, 6.07, 21.803], [9.704, 9.57, 21.804], [7.04, 0.821, 20.7], [0.942, 4.208, 15.948], [9.556, 7.839, 17.725], [3.289, 2.548, 18.157], [7.37, 2.589, 16.512], [8.455, 9.57, 20.218], [3.157, 7.824, 22.179], [5.886, 4.235, 16.818], [-0.076, 0.056, 14.199], [3.156, 4.328, 22.18], [1.79, 4.324, 20.704], [3.76, 5.706, 14.834], [4.793, 9.657, 16.381], [0.347, 4.322, 22.226], [3.156, 0.824, 22.178], [8.406, 4.323, 22.176], [0.678, 6.073, 20.415], [4.565, 4.294, 18.323], [8.457, 2.572, 20.217], [5.6, 7.82, 22.224], [9.676, 0.794, 17.545], [5.928, 2.571, 20.415], [9.746, 4.407, 17.437], [4.454, 9.57, 21.805], [1.137, 1.09, 15.505], [1.993, 9.854, 16.398], [5.599, 0.821, 22.226], [2.023, 7.858, 18.496], [0.677, 2.572, 20.416], [0.678, 9.573, 20.416], [7.041, 4.321, 20.7], [7.32, 0.877, 18.569], [1.79, 0.823, 20.704], [8.517, 6.02, 18.07], [5.334, 4.338, 14.864], [7.04, 7.822, 20.7], [3.292, 9.659, 18.075], [4.531, 7.919, 18.223], [4.786, 2.42, 16.65], [3.206, 9.573, 20.22], [4.454, 6.071, 21.804], [5.927, 6.071, 20.413], [3.206, 6.074, 20.22], [2.206, 5.9, 16.527], [5.58, 7.269, 14.451], [0.348, 7.822, 22.228], [7.356, 4.282, 18.552], [2.122, 0.815, 18.649], [8.714, 2.581, 17.987], [7.182, 7.761, 18.54], [2.083, 4.335, 18.638], [0.348, 0.821, 22.228], [2.459, 4.258, 14.515], [5.599, 4.32, 22.226], [1.896, 2.597, 16.706], [4.753, 6.091, 16.637], [2.244, 7.331, 14.358], [4.621, 0.714, 18.467], [7.996, 3.731, 14.008], [7.296, 9.575, 16.622], [3.748, 9.513, 13.875], [3.824, 2.785, 12.878], [0.099, 5.833, 14.741], [0.895, 7.864, 16.396], [2.638, 1.233, 14.373]]}, "run_times": ["melt and quench of 2 cells with the learned potential PET-MAD, 64 runs (153 atoms): 1,863 to 4,908 s each on 4 vCPUs (AMD EPYC, Intel Xeon).", "r²SCAN relaxation, 128 runs (153 atoms): 119 to 816 s each on 16 vCPUs (AMD EPYC, Intel Xeon).", "HSE06 single point, 4 runs (153 atoms): 329 to 444 s each on 16 vCPUs (AMD EPYC)."]}